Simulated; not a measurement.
{"formula": "Ca2FePdO6", "space_group": "P2_1/c", "property": "electric field gradients and quadrupole couplings", "method": {"name": "r²SCAN+U (U = 2.5 eV on Fe)", "program": "dft", "known_error": "In our tests on 74 crystals, none a known magnet or with a U, 83 quadrupole couplings lay typically 10% from the measured ones, but small ones can be far off, and in four salts with nearly degenerate d orbitals Fe's Mössbauer splittings were mostly 1.6 to 3 times too large."}, "notes": ["The gradients are for atoms at rest. Vzz is the tensor's principal value of largest size. A coupling is the size of eQVzz/h, for the isotope's tabulated quadrupole moment Q (Stone, IAEA, INDC(NDS)-0833, 2021). A site's number counts its element's sites in the structure's order.", "The gradients are those of the magnetic state, whose order, uneven filling of the orbitals or slight distortion can give a site a gradient or an asymmetry that the structure's symmetry forbids. Where it makes a site's atoms differ, the largest is given. An NQR line leaves out the hyperfine field of that order, which would split it.", "The remaining notes are on the crystal's structure and ground state.", "r²SCAN+U can choose the wrong magnetic order, or give one to a crystal that really has none."], "caution": "Some of these results are doubtful; see the notes after them.", "values": {"sites": {"Ca": {"Vzz_1e21_V_per_m2": -2.22, "asymmetry": 0.48, "isotope": "43Ca", "quadrupole_coupling_size_MHz": 2.19, "highest_NQR_line_MHz": 0.459}, "Fe": {"Vzz_1e21_V_per_m2": -1.19, "asymmetry": 0.33}, "Pd": {"Vzz_1e21_V_per_m2": null}, "O1": {"Vzz_1e21_V_per_m2": 13.3, "asymmetry": 0.4, "Vzz_axis": "towards a neighbouring Pd", "isotope": "17O", "quadrupole_coupling_size_MHz": 8.22, "highest_NQR_line_MHz": 2.39}, "O2": {"Vzz_1e21_V_per_m2": 13.4, "asymmetry": 0.06, "Vzz_axis": "towards a neighbouring Pd", "isotope": "17O", "quadrupole_coupling_size_MHz": 8.32, "highest_NQR_line_MHz": 2.49}, "O3": {"Vzz_1e21_V_per_m2": 13.6, "asymmetry": 0.18, "Vzz_axis": "towards a neighbouring Pd", "isotope": "17O", "quadrupole_coupling_size_MHz": 8.4, "highest_NQR_line_MHz": 2.51}}}, "structure": {"cell": {"a": 5.371, "b": 5.525, "c": 9.199, "beta": 125.04}, "sites": [["Ca", "4e", 0.2646, 0.0575, 0.7508], ["Fe", "2a", 0, 0, 0], ["Pd", "2d", 0.5, 0, 0.5], ["O", "4e", 0.1532, 0.0265, 0.2451], ["O", "4e", 0.2443, 0.7057, 0.0467], ["O", "4e", 0.343, 0.1997, 0.0448]], "relaxed_in": "r²SCAN+U (U = 2.5 eV on Fe)", "starting_structure": "a calculated one from the Alexandria database"}, "ground_state": {"method": "r²SCAN+U", "program": "dft", "energy_above_hull_meV_per_atom": 42, "magnetic_order": "antiferromagnetic"}, "notes_on_the_results": {"notes": ["In 10²¹ V/m², Vzz comes out as −1.7 (asymmetry 0.54) at Pd. That isn't given as a value, since it's what is left of large parts that cancel, on which our codes have disagreed.", "By Löwdin's projections, O1's p orbital along the axis of Vzz holds 1.45 electrons, and the two across it 1.75 each on average; O2's p orbital along the axis of Vzz holds 1.46 electrons, and the two across it 1.76 each on average; O3's p orbital along the axis of Vzz holds 1.45 electrons, and the two across it 1.76 each on average. These counts move charge from anions to cations, so they compare only between sites with like neighbours, and to about 0.03 electron. In our tests such counts followed large changes of a gradient, but not always those of about 10%.", "At Ca and Fe, a coarser mesh of k-points may change the gradient by up to a quarter, or by 0.04 × 10²¹ V/m² where it is small.", "The remaining notes are on the crystal's structure and ground state.", "The electrons with a U may settle in several states, and this is the lowest that a search found in this cell.", "The crystal comes out as a metal with its U, which suits insulators: a U favours moments, and an order of charges or orbitals that would open a gap can be missed."]}, "run_times": {"this_property": ["r²SCAN+U single point with electric field gradients, 2 runs (40 atoms, spin-polarised): 64 s (120 k-points) and 1.7 min (240 k-points) on 16 vCPUs (AMD EPYC).", "r²SCAN+U single point (40 atoms, 224 k-points, spin-polarised): 2.2 min on 16 vCPUs (AMD EPYC).", "Together these used 79 vCPU-minutes."]}}